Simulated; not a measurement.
{"series": "Reduction of W(VI) with 5 × fluoride, at a net charge of q, to W(V), with no proton", "what_changes": "the net charge q, by protons", "about": "These values are gathered from the members' own records, and the series may have further members that aren't given here. A pair of members is compared in the methods that have both. The methods disagree on it if two put it in opposite orders, each by more than any stated margin, and it's otherwise too close to tell if one is within that margin. Signs are counted likewise. A percentage is null where the mean size is within the margin. Agreement between methods doesn't show that they're right.", "quantities": [{"quantity": "standard potential against the hydrogen electrode, in V, with no outer waters", "methods_and_checks": ["Single points in def2-TZVPD and SMD water, with any CCSD(T) in a local approximation (DLPNO) and near its basis limit, on B3LYP-D4's structures and vibrations of the lowest forms that a learned potential proposed, at 25 °C. Each species' form was chosen by ωB97M-V, allowing for outer waters, and so needn't be its lowest without them, or in another method. Against 76 potentials that were measured, or follow from measured constants, ωB97M-V's values with no outer waters were 0.47 V off on average (83% of their mean size), with a mean error of +0.43. The other methods' average misses were: PBE0-D3(BJ) 0.36, r²SCAN-D4 0.27, LC-ωPBE-D3(BJ) 0.44, CCSD(T) 0.29 (on 12). Between like-charged cases that differ only in the ion or the ligand, the 104 changes were off by 29% of their measured mean size, and 99% of the 83 of 0.2 V or more had the right sign. Within one oxidation state, the 46 changes were off by 18% of their measured mean size, and 100% of the 35 of 0.2 V or more had the right sign. The check of ωB97M-V, whose marks were 0.3 V, 50% and 85%, was missed."], "members": [{"member": "q = 0", "note": "[WF₅(OH)] + e⁻ ⇌ [WF₅(OH)]⁻. Its record lists a doubt.", "ωB97M-V": 0.68, "PBE0-D3(BJ)": 0.39, "r²SCAN-D4": 0.07, "LC-ωPBE-D3(BJ)": 0.57}, {"member": "q = −1", "note": "[WOF₅]⁻ + e⁻ ⇌ [WOF₅]²⁻.", "ωB97M-V": -0.21, "PBE0-D3(BJ)": -0.5, "r²SCAN-D4": -0.8, "LC-ωPBE-D3(BJ)": -0.32}, {"member": "q = −2", "note": "[WOF₅(OH)]²⁻ + e⁻ ⇌ [WOF₅(OH)]³⁻.", "ωB97M-V": -1.79, "PBE0-D3(BJ)": -2.08, "r²SCAN-D4": -2.32, "LC-ωPBE-D3(BJ)": -1.91}], "agreement": {"margin": 0.05, "all methods": {"on_each_member's_sign": {"agree": 3, "disagree": 0}, "on_each_pair's_order": {"agree": 3, "disagree": 0}}, "PBE0-D3(BJ) against ωB97M-V": {"on_each_member's_sign": {"agree": 3, "disagree": 0}, "on_each_pair's_order": {"agree": 3, "disagree": 0}, "mean_difference": -0.29, "mean_absolute_difference_as_percent_of_the_mean_size": 32.5, "mean_absolute_difference_in_changes_between_members_as_percent_of_their_mean_size": 0.0}, "r²SCAN-D4 against ωB97M-V": {"on_each_member's_sign": {"agree": 3, "disagree": 0}, "on_each_pair's_order": {"agree": 3, "disagree": 0}, "mean_difference": -0.577, "mean_absolute_difference_as_percent_of_the_mean_size": 64.6, "mean_absolute_difference_in_changes_between_members_as_percent_of_their_mean_size": 3.2}, "LC-ωPBE-D3(BJ) against ωB97M-V": {"on_each_member's_sign": {"agree": 3, "disagree": 0}, "on_each_pair's_order": {"agree": 3, "disagree": 0}, "mean_difference": -0.113, "mean_absolute_difference_as_percent_of_the_mean_size": 12.7, "mean_absolute_difference_in_changes_between_members_as_percent_of_their_mean_size": 0.4}}}, {"quantity": "standard potential against the hydrogen electrode, in V, with 12 outer waters", "methods_and_checks": ["Single points in def2-TZVPD and SMD water, with any CCSD(T) in a local approximation (DLPNO) and near its basis limit, on B3LYP-D4's structures and vibrations of the lowest forms that a learned potential proposed, at 25 °C. Any CCSD(T) has ωB97M-V's outer waters. All methods share their arrangements, which scatter by about 6 kJ/mol a solute, so small differences between members may be chance. Against 76 potentials that were measured, or follow from measured constants, ωB97M-V's values with 12 outer waters were 0.20 V off on average (34% of their mean size), with a mean error of +0.12. The other methods' average misses were: PBE0-D3(BJ) 0.19, r²SCAN-D4 0.31, CCSD(T) 0.08 (on 12). Between like-charged cases that differ only in the ion or the ligand, the 104 changes were off by 35% of their measured mean size, and 96% of the 83 of 0.2 V or more had the right sign. Within one oxidation state, the 46 changes were off by 14% of their measured mean size, and 100% of the 35 of 0.2 V or more had the right sign. The check of ωB97M-V, whose marks were 0.3 V, 50% and 85%, was passed."], "members": [{"member": "q = −1", "note": "[WOF₅]⁻ + e⁻ ⇌ [WOF₅]²⁻.", "ωB97M-V": -0.05, "PBE0-D3(BJ)": -0.15, "r²SCAN-D4": -0.45}, {"member": "q = −2", "note": "[WOF₅(OH)]²⁻ + e⁻ ⇌ [WOF₅(OH)]³⁻.", "ωB97M-V": -1.13, "PBE0-D3(BJ)": -1.14, "r²SCAN-D4": -1.42}], "agreement": {"margin": 0.05, "all methods": {"on_each_member's_sign": {"agree": 1, "disagree": 0, "too_close_to_tell": 1}, "on_each_pair's_order": {"agree": 1, "disagree": 0}}, "PBE0-D3(BJ) against ωB97M-V": {"on_each_member's_sign": {"agree": 1, "disagree": 0, "too_close_to_tell": 1}, "on_each_pair's_order": {"agree": 1, "disagree": 0}, "mean_difference": -0.055, "mean_absolute_difference_as_percent_of_the_mean_size": 9.3, "mean_absolute_difference_in_changes_between_members_as_percent_of_their_mean_size": 8.3}, "r²SCAN-D4 against ωB97M-V": {"on_each_member's_sign": {"agree": 1, "disagree": 0, "too_close_to_tell": 1}, "on_each_pair's_order": {"agree": 1, "disagree": 0}, "mean_difference": -0.345, "mean_absolute_difference_as_percent_of_the_mean_size": 58.5, "mean_absolute_difference_in_changes_between_members_as_percent_of_their_mean_size": 10.2}}}]}